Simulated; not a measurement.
{"formula": "HfZrFe10", "space_group": "Pmmm", "property": "relaxed structure and formation energy", "method": {"name": "r²SCAN", "program": "dft", "known_error": "On magnetic metals in our tests, it missed measured formation enthalpies by 0.08 eV per atom and volumes by 2% on average. Its competing phases and elements may have used any of our builds. Put on one zero, their energies agreed within 0.13 meV per atom in nine of ten, but about one magnetic run in fifty ended in another state."}, "notes": ["A learned potential took the relaxation's first steps, and DFT finished it. No distortion of lower symmetry was looked for, except any that an order of spins or orbitals brings, so the crystal may be unstable against one.", "The values with spin–orbit coupling rest on a further run, with no atom moved and the spins started along c. All the others leave it out.", "The hull is built from a list of measured and predicted phases of these elements, in the same method. Most of those were relaxed by a learned potential and then loosely by DFT, which in a few left the potential's cell as it was.", "In our tests the cohesive energies of 22 transition metals missed by 0.4 eV per atom on average, and a compound carries its elements' errors in proportion.", "The states at the Fermi level are averaged over about 0.1 eV.", "A label such as Fe1 counts that element's sites, in the structure's order.", "The formation energy is relative to hcp Hf, ω-Zr (lower in r²SCAN than its usual form) and ferromagnetic bcc Fe.", "Our list of phases has no other structure of this formula, so none was compared.", "r²SCAN puts the magnetic metals Cr, Fe and Co too low in energy beside many of their compounds, so one that has been made can seem unstable, most of all where that element is among its competing phases. In our tests, the formation energies of CoSb, Co₂P, Zr₂Co, HfCo₂, FeGe, FeSi and Cr₃Si lay about 0.1 to 0.2 eV per atom above measured ones, but those of Pt's alloys with Cr or Fe (CrPt₃, FePt, FePt₃ and Fe₃Pt) lay about as far below.", "r²SCAN can give a metal moments that are too large, or that the real one lacks, and can choose the wrong order."], "structure": {"cell": {"a": 3.981, "b": 4.893, "c": 8.479}, "sites": [["Hf", "1a", 0, 0, 0], ["Zr", "1g", 0, 0.5, 0.5], ["Fe", "1d", 0.5, 0, 0.5], ["Fe", "1f", 0.5, 0.5, 0], ["Fe", "2q", 0, 0, 0.332], ["Fe", "2r", 0, 0.5, 0.1654], ["Fe", "4v", 0.5, 0.2491, 0.2483]], "relaxed_in": "r²SCAN", "before_relaxation": {"source": "a calculated one from the Alexandria database", "space_group": "Pmmm", "cell": {"a": 3.965, "b": 4.836, "c": 8.344}, "sites": [["Hf", "1a", 0, 0, 0], ["Zr", "1g", 0, 0.5, 0.5], ["Fe", "1d", 0.5, 0, 0.5], ["Fe", "1f", 0.5, 0.5, 0], ["Fe", "2q", 0, 0, 0.3323], ["Fe", "2r", 0, 0.5, 0.1653], ["Fe", "4v", 0.5, 0.249, 0.2484]]}}, "values": {"formation_energy_eV_per_atom": -0.022, "energy_above_hull_meV_per_atom": 101, "cohesive_energy_eV_per_atom": 4.91, "band_gap_eV": 0.0, "states_at_fermi_level_per_eV_per_atom": 0.48, "unenhanced_sommerfeld_coefficient_mJ_per_K2_per_mol_of_atoms": 1.13, "density_g_per_cm3": 8.32, "volume_Å3_per_atom": 13.77, "magnetic_order": "ferrimagnetic", "kind_of_order_is_decided_in_this_method": true, "net_moment_μB_per_formula_unit": 22.73, "formation_energy_with_spin_orbit_eV_per_atom": -0.022, "band_gap_with_spin_orbit_eV": 0.0, "states_at_fermi_level_with_spin_orbit_per_eV_per_atom": 0.49, "dimensions_of_bonding": 3, "is_polar": false, "nearest_neighbours_Å": {"Fe–Fe": 2.43, "Hf–Fe": 2.82, "Zr–Fe": 2.83}, "neighbours": {"Hf": "18 Fe (6 at 2.82, 8 at 3.14 and 4 at 3.15 Å)", "Zr": "18 Fe at 2.83 to 3.17 Å", "Fe1": "8 Fe (4 at 2.45 and 4 at 2.46 Å) and 4 Zr at 3.15 Å [distorted icosahedron]", "Fe2": "8 Fe (4 at 2.43 and 4 at 2.44 Å) and 4 Hf at 3.15 Å [icosahedron]", "Fe3": "9 Fe (6 at 2.44 to 2.45 and 3 at 2.83 to 2.85 Å), 1 Hf at 2.82 Å and 2 Zr at 2.83 Å", "Fe4": "9 Fe (6 at 2.43 to 2.44 and 3 at 2.80 to 2.83 Å), 2 Hf at 2.82 Å and 1 Zr at 2.84 Å", "Fe5": "8 Fe (6 at 2.44 and 2 at 2.46 Å), 2 Hf at 3.14 Å and 2 Zr at 3.17 Å [distorted icosahedron]"}, "shortest_distances_of_other_pairs_Å": {"Hf–Hf": 3.98, "Zr–Zr": 3.98}, "lowest_mixture_of_other_formulas": [{"formula": "HfFe5", "space_group": "F-43m", "share_of_atoms": 0.5, "formation_energy_eV_per_atom": -0.133, "structure_is_by_analogy": true}, {"formula": "ZrFe5", "space_group": "F-43m", "share_of_atoms": 0.5, "formation_energy_eV_per_atom": -0.113, "structure_is_by_analogy": true}], "energy_above_that_mixture_meV_per_atom": 101}, "run_times": {"relaxation_and_ground_state": ["The learned potential PET-OMat, first guess at the structure, which DFT may not use (12 atoms): 7 s on 4 vCPUs (AMD EPYC).", "r²SCAN single point, 2 runs (12 atoms, spin-polarised): 47 s (72 k-points) and 86 s (180 k-points, light settings) on 4 vCPUs (Intel Xeon).", "r²SCAN single point, 2 runs (24 atoms, 90 k-points, spin-polarised, light settings): 4.1 to 15 min each on 16 vCPUs (Intel Xeon).", "r²SCAN relaxation, 7 runs (12 atoms, spin-polarised): from 21 s (504 k-points, 4 steps) to 79 s (550 k-points, 5 steps) on 16 vCPUs (Intel Xeon), summing to 5.8 min.", "r²SCAN single point, 19 runs (12 atoms, 180 k-points, light settings): from 14 s to 68 s (spin-polarised) on 4 vCPUs (Intel Xeon), summing to 13 min.", "r²SCAN single point, 17 runs (spin-polarised): from 21 s (12 atoms, 550 k-points) to 94 s (24 atoms, 90 k-points, light settings) on 16 vCPUs (Intel Xeon), summing to 12 min.", "r²SCAN single point with band energies (12 atoms, 504 k-points, bands at 244 k-points, spin-polarised): 59 s on 16 vCPUs (Intel Xeon).", "r²SCAN single point with density of states (12 atoms, 108 k-points, 864-point k-mesh for the density of states, spin-polarised): 30 s on 16 vCPUs (Intel Xeon).", "r²SCAN+SOC single point with density of states (12 atoms, 108 k-points, 864-point k-mesh for the density of states): 1.7 min on 16 vCPUs (Intel Xeon).", "Together these used 12 vCPU-hours."]}}